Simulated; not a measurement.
{"molecule": "YF2", "what": "How yttrium difluoride ionises, takes up an electron and breaks into ions, in the gas", "formula": "F2Y", "about": "Each species is calculated as one molecule in vacuum, in its lowest form found. Molecules are chosen to fill series, and some have never been made.", "series": ["The ions of MF2, in the gas", "The ions of YX2, in the gas", "The ions of YFₙ, in the gas", "Ions by the loss of F from MF2, in the gas", "Ions by the loss of X from YX2, in the gas", "Ions by the loss of F from YFₙ, in the gas"], "method": {"program": "PySCF 2.15.1, with density fitting. Our own code converges most of its orbitals, by direct minimisation, moves the atoms, and does some of its sums in a faster order.", "structures": "Relaxed in ωB97X-D3(BJ) and def2-TZVP (def2-SVP on C and H past 12 atoms), with core potentials beyond Kr, and with diffuse s and p functions for an anion. Differences of its forces gave the harmonic vibrations. Hirshfeld's charges and spins rest on spherical, spin-restricted Hartree–Fock atoms in their ground configurations, with fractional fillings.", "search": "A neutral's shapes, conformers and spins were searched with the learned potential OrbMol-v2, and then with DFT. Each ion was relaxed in its likely spins, first in def2-SVP, from the neutral's structure, from forms that the potential proposed and, with up to 8 atoms, from stretched and bent ones. It's the lowest form that any start reached, even if its bonds changed. Other isomers weren't searched for, and may lie lower.", "energies": "Differences of single points on those structures, with all electrons and scalar relativity (X2C), in x2c-TZVPPall with diffuse s, p and d functions (on H, x2c-TZVPall with a diffuse s). Each electronic state is the lowest found in ωB97X-D3(BJ), and the other methods start from it. Open shells are unrestricted, and so is a singlet where that was found to lower it. The main method is ωB97M-V, whose VV10 term is added after convergence, and B2GP-PLYP is a double hybrid. Each species has the spin that is lowest in ωB97M-V, unless all three other functionals put another lower. PBE0, and r²SCAN more so, tend to spread a hole or an extra electron too widely, which makes such ions too stable. An anion counts only if it holds its electron, in ωB97M-V and at its own structure, since the energy of one that doesn't depends on the basis.", "CCSD(T)": "On BHandHLYP's determinant of the same state, in x2c-QZVPPall with diffuse s to f functions (on H, x2c-TZVPPall with diffuse s and p). The empty orbitals are cut to the natural ones with fillings over about 10⁻⁴, and MP2 adds the rest. The valence is correlated, with the outer core of groups 1 to 12 and the filled d shell of groups 13 and 14. It isn't extrapolated to a complete basis.", "shared_terms": "Every method's value includes the same spin–orbit shift, from two-component X2C with Boettger's screening, in a split-valence basis, with 30% exact and 70% non-collinear Slater exchange, whose spin part is scaled where a transition metal's spin would otherwise change. In tests that scaling itself lowered a state by up to 0.14 eV (2% of an ionisation energy), and which states had it isn't recorded. The shift can also miss much of a degenerate level's lowering, which matters most in small radicals of heavy metals. Adiabatic values and thresholds are for 0 K, with the same unscaled zero-point energies. Vertical ones have none. An affinity is positive where the anion lies below the neutral.", "neutrals_whose_search_was_refined_in_PBE0-D3(BJ)_in_dft": ["YF2", "YF"]}, "checks_against_measurements": ["On 24 measured vertical ionisation energies of transition metals' compounds (d⁰ and d¹⁰ halides and oxides, metallocenes and two carbonyls), ωB97M-V is off by a mean of 0.22 eV (2.3%), which passes the limit of 5% that was set beforehand, as do its trends. It had no case like this one, so this counts as unchecked.", "On 23 measured adiabatic ionisation energies of transition metals' compounds (small oxides, carbonyls, Cp compounds and three monofluorides), ωB97M-V is off by a mean of 0.22 eV (2.9%), which passes the limit of 5% that was set beforehand, as do its trends. Its mean signed error is -1.8%, and its largest is 0.68 eV. Its differences between related molecules are 16% off, and 37 of the 38 that are clearly not zero have the right sign. The other methods' mean errors are PBE0-D3(BJ) 2.4% on 23, r²SCAN-D4 2.7% on 23, B2GP-PLYP-D3(BJ) 7.1% on 23, CCSD(T) 1.7% on 14.", "On 36 measured adiabatic electron affinities of transition metals' compounds (mostly oxides and carbonyls, with only two halides), ωB97M-V is off by a mean of 0.20 eV (9.8%), which passes the limit of 12% that was set beforehand, as do its trends. It had no case like this one, so this counts as unchecked.", "On 14 measured vertical detachment energies (two thirds of them of metal halides' closed-shell anions), ωB97M-V is off by a mean of 0.13 eV (2.7%), but that is too few to judge. It gave no value for 1 more. Its mean signed error is -2.0%, and its largest is 0.22 eV. Its differences between related molecules are 17% off, and 5 of the 5 that are clearly not zero have the right sign. The other methods' mean errors are PBE0-D3(BJ) 11.1% on 14, r²SCAN-D4 15.0% on 14, B2GP-PLYP-D3(BJ) 5.4% on 14, CCSD(T) 1.2% on 14.", "On 16 measured thresholds of dissociative ionisation (of halomethanes, three hydrides and three carbonyls), ωB97M-V is off by a mean of 0.25 eV (2.1%), which passes the limit of 3% that was set beforehand, as do its trends. It had no case like this one, so this counts as unchecked.", "Vertical affinities and the other thresholds have no check of their own."], "check_of_the_search": "120 of these molecules, of up to 25 atoms, were drawn at random and calculated again from other starts, with twice the search. Of 63 main-group ones, 59 kept their ionisation energies and adiabatic affinity within 0.05 eV (about 0.5% of an ionisation energy), and in 1 a value changed by over 0.2 eV or only one search found the ion. Of 57 with a transition metal, 54 kept their ionisation energies and adiabatic affinity within 0.05 eV (about 0.5% of an ionisation energy), and in none a value changed by over 0.2 eV or only one search found the ion.", "check_in_a_second_code": "Psi4 1.11 repeated ωB97M-V's single points for 56 small molecules drawn at random, from its own first guess and with no search for the electronic state. Of 99 adiabatic ionisation energies and affinities, 88 agree within 0.02 eV (about 0.2% of an ionisation energy, or 1% of an affinity), and 9 differ by over 0.1 eV. In 8 of those Psi4's total energies are the higher, as they would be if it stopped in a higher state. The median difference is 0.3 meV. ", "ionisation": {"vertical_ionisation_energy": {"eV": {"ωB97M-V": 6.5, "PBE0-D3(BJ)": 6.62, "r²SCAN-D4": 6.52, "B2GP-PLYP-D3(BJ)": 6.6, "CCSD(T)": 6.58}, "agreement": "They agree on its sign, and span 0.12 eV (2% of ωB97M-V's).", "of_which_eV": {"spin–orbit": 0.0}}, "adiabatic_ionisation_energy": {"eV": {"ωB97M-V": 6.41, "PBE0-D3(BJ)": 6.49, "r²SCAN-D4": 6.42, "B2GP-PLYP-D3(BJ)": 6.52, "CCSD(T)": 6.5}, "agreement": "They agree on its sign, and span 0.11 eV (2% of ωB97M-V's).", "of_which_eV": {"zero-point": 0.01, "spin–orbit": 0.0}}, "the_ion's_relaxation_from_the_neutral's_structure_in_ωB97M-V_eV": -0.1, "the_orbital_that_is_emptied_in_ωB97M-V": {"percent_on": {"Y 5s": 71, "Y 4d": 13, "beyond the free atoms' filled and partly filled shells": 15}, "rms_radius_Å": 2.0, "without_that_electron_it_is_a": "singlet"}}, "attachment": {"vertical_electron_affinity": {"eV": {"ωB97M-V": 1.15, "PBE0-D3(BJ)": 1.08, "r²SCAN-D4": 0.96, "B2GP-PLYP-D3(BJ)": 1.14, "CCSD(T)": 1.31}, "agreement": "They agree on its sign, and span 0.35 eV (30% of ωB97M-V's).", "of_which_eV": {"spin–orbit": 0.0}}, "adiabatic_electron_affinity": {"eV": {"ωB97M-V": 1.19, "PBE0-D3(BJ)": 1.09, "r²SCAN-D4": 0.98, "B2GP-PLYP-D3(BJ)": 1.17, "CCSD(T)": 1.35}, "agreement": "They agree on its sign, and span 0.37 eV (31% of ωB97M-V's).", "of_which_eV": {"zero-point": 0.01, "spin–orbit": 0.0}}, "anion's_vertical_detachment_energy": {"eV": {"ωB97M-V": 1.23, "PBE0-D3(BJ)": 1.16, "r²SCAN-D4": 1.03, "B2GP-PLYP-D3(BJ)": 1.22, "CCSD(T)": 1.4}, "agreement": "They agree on its sign, and span 0.37 eV (30% of ωB97M-V's).", "of_which_eV": {"spin–orbit": 0.0}}, "the_ion's_relaxation_from_the_neutral's_structure_in_ωB97M-V_eV": -0.03, "the_extra_electron's_orbital_in_the_relaxed_anion_in_ωB97M-V": {"percent_on": {"Y 5s": 74, "Y 4d": 9, "beyond the free atoms' filled and partly filled shells": 16}, "rms_radius_Å": 2.6, "without_that_electron_it_is_a": "doublet"}}, "breaking": {"a_threshold_is": "The least energy that an electron has to bring, for two parts at rest in their lowest forms. An ion can appear later than that, since no barrier or rate of breaking is calculated, and attachment happens only at the molecule's resonances, which aren't calculated either. A negative threshold means that the step gives out energy. To break a bond into neutrals or an ion pair, an electron usually has to excite the molecule first, which can take several eV more than the energy given. Only the breaks that are listed were calculated, and another, such as one within a ligand or the loss of H2 or HX, may need less.", "breaks": [{"parts": [{"species": "YF", "name": "yttrium monofluoride", "spins": {"YF": "singlet", "YF⁺": "doublet", "YF⁻": "doublet"}, "in_ωB97M-V_eV": {"adiabatic ionisation energy": 6.66, "adiabatic electron affinity": 0.13}}, {"species": "F", "name": "fluorine atom", "spins": {"F": "doublet", "F⁺": "triplet", "F⁻": "singlet"}, "in_ωB97M-V_eV": {"adiabatic ionisation energy": 17.43, "adiabatic electron affinity": 3.34}}], "thresholds": [{"bond dissociation energy at 0 K": "YF2 → YF + F", "eV": {"ωB97M-V": 6.2, "PBE0-D3(BJ)": 6.37, "r²SCAN-D4": 6.73, "B2GP-PLYP-D3(BJ)": 6.26, "CCSD(T)": 6.18}, "agreement": "They agree on its sign, and span 0.55 eV (9% of ωB97M-V's).", "of_which_eV": {"zero-point": -0.04, "spin–orbit": 0.0}}, {"dissociative ionisation": "e⁻ + YF2 → YF⁺ + F + 2 e⁻", "eV": {"ωB97M-V": 12.86, "PBE0-D3(BJ)": 12.84, "r²SCAN-D4": 12.92, "B2GP-PLYP-D3(BJ)": 12.84, "CCSD(T)": 12.88}, "agreement": "They agree on its sign, and span 0.08 eV (1% of ωB97M-V's).", "of_which_eV": {"zero-point": -0.04, "spin–orbit": 0.0}, "dissociation_energy_of_YF2⁺_into_these_in_ωB97M-V_eV": 6.45}, {"dissociative ionisation": "e⁻ + YF2 → YF + F⁺ + 2 e⁻", "eV": {"ωB97M-V": 23.63, "PBE0-D3(BJ)": 23.8, "r²SCAN-D4": 24.26, "B2GP-PLYP-D3(BJ)": 23.63, "CCSD(T)": 23.5}, "agreement": "They agree on its sign, and span 0.76 eV (3% of ωB97M-V's).", "of_which_eV": {"zero-point": -0.04, "spin–orbit": 0.0}, "dissociation_energy_of_YF2⁺_into_these_in_ωB97M-V_eV": 17.23}, {"dissociative attachment": "e⁻ + YF2 → YF⁻ + F", "eV": {"ωB97M-V": 6.07, "PBE0-D3(BJ)": 5.92, "r²SCAN-D4": 6.02, "B2GP-PLYP-D3(BJ)": 6.15, "CCSD(T)": 5.93}, "agreement": "They agree on its sign, and span 0.23 eV (4% of ωB97M-V's).", "of_which_eV": {"zero-point": -0.05, "spin–orbit": -0.04}, "dissociation_energy_of_YF2⁻_into_these_in_ωB97M-V_eV": 7.26}, {"dissociative attachment": "e⁻ + YF2 → YF + F⁻", "eV": {"ωB97M-V": 2.87, "PBE0-D3(BJ)": 3.15, "r²SCAN-D4": 3.45, "B2GP-PLYP-D3(BJ)": 2.91, "CCSD(T)": 2.84}, "agreement": "They agree on its sign, and span 0.61 eV (21% of ωB97M-V's).", "of_which_eV": {"zero-point": -0.04, "spin–orbit": 0.0}, "dissociation_energy_of_YF2⁻_into_these_in_ωB97M-V_eV": 4.06}, {"ion pair": "e⁻ + YF2 → YF⁺ + F⁻ + e⁻", "eV": {"ωB97M-V": 9.53, "PBE0-D3(BJ)": 9.62, "r²SCAN-D4": 9.63, "B2GP-PLYP-D3(BJ)": 9.49, "CCSD(T)": 9.53}, "agreement": "They agree on its sign, and span 0.14 eV (1% of ωB97M-V's).", "of_which_eV": {"zero-point": -0.04, "spin–orbit": 0.0}}]}], "notes": ["In ωB97M-V the lowest dissociative ionisation here is e⁻ + YF2 → YF⁺ + F + 2 e⁻, at 12.86 eV. It's the lowest in the other methods too.", "In ωB97M-V the lowest dissociative attachment here is e⁻ + YF2 → YF + F⁻, at 2.87 eV. It's the lowest in the other methods too."]}, "structures": [{"species": "YF2", "spin": "doublet", "⟨S²⟩_in_ωB97M-V": 0.75, "in_ωB97X-D3(BJ)": {"parts": [{"part": "Y", "count": 1, "Hirshfeld_charge_e": 0.72, "Hirshfeld_spin": 0.98}, {"part": "F", "count": 2, "distances_Å": {"Y–F": 1.978}, "Hirshfeld_charge_e": -0.36, "Hirshfeld_spin": 0.01}], "angles_degrees": {"F–Y–F": [117]}, "zero_point_energy_eV": 0.082, "harmonic_wavenumbers_cm⁻¹": "125 594 599", "atoms_Å": "Y 0.000 0.000 0.000; F -1.847 -0.515 0.484; F 0.980 -1.227 -1.203"}}, {"species": "YF2⁺", "spin": "singlet", "starts_relaxed": {"by the learned potential": 22, "by DFT": 7}, "in_ωB97X-D3(BJ)": {"parts": [{"part": "Y", "count": 1, "Hirshfeld_charge_e": 1.57}, {"part": "F", "count": 2, "distances_Å": {"Y–F": 1.916}, "Hirshfeld_charge_e": -0.28}], "angles_degrees": {"F–Y–F": [114]}, "zero_point_energy_eV": 0.093, "harmonic_wavenumbers_cm⁻¹": "146 676 684", "atoms_Å": "Y 0.000 0.000 0.000; F -1.762 -0.580 0.479; F 0.933 -1.238 -1.127"}}, {"species": "YF2⁻", "spin": "singlet", "spins_relaxed": ["singlet", "triplet"], "starts_relaxed": {"by the learned potential": 36, "by DFT": 14}, "in_ωB97X-D3(BJ)": {"parts": [{"part": "Y", "count": 1, "Hirshfeld_charge_e": -0.18}, {"part": "F", "count": 2, "distances_Å": {"Y–F": 2.023}, "Hirshfeld_charge_e": -0.41}], "angles_degrees": {"F–Y–F": [114]}, "zero_point_energy_eV": 0.072, "harmonic_wavenumbers_cm⁻¹": "113 524 532", "atoms_Å": "Y 0.000 0.000 0.000; F -1.837 -0.635 0.557; F 1.013 -1.335 -1.134"}}], "run_times": ["ωB97X-D3(BJ) relaxations of a neutral species, with its vibrations, and its single points in four functionals and with spin–orbit coupling, and its ions at that structure, its Hartree–Fock orbitals and its dipole in small fields, in PySCF, 3 runs (1 to 3 atoms): 14 to 170 s each on 4 vCPUs (AMD EPYC).", "CCSD(T) in a quadruple-zeta basis, in PySCF, 3 runs (3 atoms): 46 to 188 s each on 8 vCPUs (AMD EPYC).", "search over the ions' shapes, conformers and spins, with the learned potential OrbMol-v2 (3 atoms): 21 s on 4 vCPUs (AMD EPYC).", "ωB97X-D3(BJ) relaxations of a cation, with its vibrations, and its single points in four functionals and with spin–orbit coupling, in PySCF, 3 runs (1 to 3 atoms): 10 to 81 s each on 4 vCPUs (AMD EPYC).", "ωB97X-D3(BJ) relaxations of an anion, with its vibrations, and its single points in four functionals and with spin–orbit coupling, in PySCF, 3 runs (1 to 3 atoms): 13 to 231 s each on 4 vCPUs (AMD EPYC).", "CCSD(T) in a quadruple-zeta basis, in PySCF, 6 runs (1 to 2 atoms): 7 to 139 s each on 4 vCPUs (AMD EPYC)."]}